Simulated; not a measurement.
{"material": "amorphous Hf₁O₁.₂₂N₀.₅₂ on Si₃Ge", "family": "amorphous insulators on silicon, germanium and other cubic channels", "design": {"channel": "Si3Ge", "host": "Hf", "guest": "Hf", "share": 0.5, "nitrogen": 0.3}, "what": "one periodic stack of amorphous Hf₁O₁.₂₂N₀.₅₂ and Si₃Ge(001), with two interfaces", "formula": "Hf42Ge24N26O61Si64", "method": "A stack is periodic, with two abrupt interfaces on Si₃Ge(001), and has no native oxide, interlayer, hydrogen or fixed charge. The insulator has just enough extra anions to take the electrons of the faces' cut bonds. The channel is an unstrained, ordered cell of eight atoms, and not a random alloy. The insulator was melted and quenched between the faces by the learned potential PET-MAD, with every mass set to 25 u, under restraints that keep the channel whole, its back bonds free of anions, the anions apart and the film unpolarised. Then r²SCAN relaxed it for up to about eight steps at one k-point, with the channel's inner planes held, and lined up the two sides by the potentials at their atoms. The insulator's edges are medians over 6 cells of the glass alone, which PET-MAD quenched and r²SCAN relaxed. They are from PBE0 with 1/ε∞ of exact exchange, in one snapshot of PET-MAD's zero-point and 300 K vibrations. The channel's edges are HSE06's at r²SCAN's lattice, with the valence edge raised as spin–orbit coupling raises r²SCAN's. The code is our DFT code, but for the channel's lattice and spin–orbit shift and the glass's ε∞, which are VASP's.", "check_against_measurements": {"summary": "This method failed its check, against internal photoemission from one group on 12 channels and photoemission from seven groups on silicon. Between channels, a change in the insulator's conduction edge over the channel's valence edge was 0.68 eV off (root mean square), where 0.5 was allowed and predicting no change gives 0.70. A change of insulator was 0.69 eV off for electrons, against 0.64, and 0.87 for holes, against 0.92. Without silica, both were about twice as far off as predicting no change. Against internal photoemission, the conduction edges of insulators other than silica lay 0.5 eV too low on silicon, on average, and 0.5 eV too high on germanium. Barriers for holes were 0.7 eV too high on average, and Al₂O₃'s and HfO₂'s on silicon 0.9 to 2.3 eV too high. Nine of the alloy channels weren't compared, SiGe among them. The channel's gap, which the barrier for electrons subtracts, is unchecked, as are the density, the permittivity and the bonds.", "properties": {}}, "caveats": ["The potential feels no long-range field, and it sets where the ions near the interface end up, and so the interface's dipole. Melting eight pairs again in r²SCAN moved their mean barriers by up to 0.7 eV, and the standard errors leave that out.", "A stack has a gap if r²SCAN gives it over 0.3 eV at its one k-point. The others are averaged in, and the mean is unsound if they are the majority.", "By our own rule, a cell is partly crystallised if its cations' strongest Bragg peak is over half a perfect crystal's. Glassy ones have 0.15 to 0.4 of it, and some lie between.", "The hybrid's gaps of these glasses can miss those of real films by about 2 eV either way. Silica's is 9.9 eV against a measured 8.9 (Afanas'ev and Stesmans, 2000)."], "against_photoemission": "This very pair wasn't compared. In the check's HfO₂ on Si, the insulator's conduction edge over the channel's valence edge is 0.65 eV below the median of 3 series of measurements (whose values span 0.1 eV), and the barrier for holes is 1.12 eV above the median of 6 series of measurements (whose values span 0.6 eV). Nitrogen moves the valence edge, and this design may miss by another amount.", "this_stack": {"electron_barrier_ev": 1.469, "hole_barrier_ev": 1.921, "r2scan_gap_at_one_k_point_ev": 0.674}, "mean_of_all_stacks": {"electron_barrier_ev": 1.477, "hole_barrier_ev": 1.916, "percent_with_a_gap": 70.0}, "partly_crystallised": false, "strongest_bragg_peak_of_the_cations": 0.391, "mean_atom_of_the_channel_faces": {"bonds_to_insulator_anions": 1.812, "bonds_to_insulator_cations": 0.062, "bonds_along_the_face": 0.0, "share_with_under_four_bonds": 0.188}, "largest_force_left_ev_angstrom": 0.108, "quench_ps": 13.8, "structure_from_learned_potential": {"lattice_angstrom": [[10.99, 0.0, 0.0], [0.0, 10.99, 0.0], [0.0, 0.0, 29.808]], "sites_fractional": [["Si", 0.9788, 0.987, 0.4549], ["Si", 0.2666, 0.2785, 0.4656], ["Si", 0.0004, 0.533, 0.4596], ["Si", 0.215, 0.6945, 0.4524], ["Si", 0.537, 0.0512, 0.4517], ["Si", 0.7591, 0.2255, 0.4655], ["Si", 0.4682, 0.4931, 0.4653], ["Si", 0.7779, 0.7815, 0.4613], ["Ge", 0.1087, 0.3698, 0.4189], ["Si", 0.3718, 0.1392, 0.4177], ["Ge", 0.1252, 0.867, 0.4169], ["Si", 0.3805, 0.6242, 0.413], ["Ge", 0.6306, 0.3776, 0.4244], ["Si", 0.8735, 0.1243, 0.4103], ["Ge", 0.6231, 0.8779, 0.4172], ["Si", 0.877, 0.6431, 0.4116], ["Si", 0.998, 0.2497, 0.3677], ["Ge", 0.2539, 0.0016, 0.3713], ["Si", 0.0026, 0.7542, 0.3655], ["Ge", 0.2435, 0.4948, 0.3698], ["Si", 0.5064, 0.2575, 0.3715], ["Ge", 0.748, 0.9997, 0.3664], ["Si", 0.4993, 0.7539, 0.369], ["Ge", 0.7489, 0.5019, 0.3714], ["Si", 0.1236, 0.1264, 0.3226], ["Si", 0.3764, 0.3736, 0.3226], ["Si", 0.1236, 0.6264, 0.3226], ["Si", 0.3764, 0.8736, 0.3226], ["Si", 0.6236, 0.1264, 0.3226], ["Si", 0.8764, 0.3736, 0.3226], ["Si", 0.6236, 0.6264, 0.3226], ["Si", 0.8764, 0.8736, 0.3226], ["Si", 0.9986, 0.0014, 0.2775], ["Si", 0.2514, 0.2486, 0.2775], ["Si", 0.9986, 0.5014, 0.2775], ["Si", 0.2514, 0.7486, 0.2775], ["Si", 0.4986, 0.0014, 0.2775], ["Si", 0.7514, 0.2486, 0.2775], ["Si", 0.4986, 0.5014, 0.2775], ["Si", 0.7514, 0.7486, 0.2775], ["Ge", 0.1236, 0.3736, 0.2315], ["Si", 0.3764, 0.1264, 0.2315], ["Ge", 0.1236, 0.8736, 0.2315], ["Si", 0.3764, 0.6264, 0.2315], ["Ge", 0.6236, 0.3736, 0.2315], ["Si", 0.8764, 0.1264, 0.2315], ["Ge", 0.6236, 0.8736, 0.2315], ["Si", 0.8764, 0.6264, 0.2315], ["Si", 0.9986, 0.2486, 0.1843], ["Ge", 0.2514, 0.0014, 0.1843], ["Si", 0.9986, 0.7486, 0.1843], ["Ge", 0.2514, 0.5014, 0.1843], ["Si", 0.4986, 0.2486, 0.1843], ["Ge", 0.7514, 0.0014, 0.1843], ["Si", 0.4986, 0.7486, 0.1843], ["Ge", 0.7514, 0.5014, 0.1843], ["Si", 0.1236, 0.1264, 0.1383], ["Si", 0.3764, 0.3736, 0.1383], ["Si", 0.1236, 0.6264, 0.1383], ["Si", 0.3764, 0.8736, 0.1383], ["Si", 0.6236, 0.1264, 0.1383], ["Si", 0.8764, 0.3736, 0.1383], ["Si", 0.6236, 0.6264, 0.1383], ["Si", 0.8764, 0.8736, 0.1383], ["Si", 0.0055, 0.9996, 0.0915], ["Si", 0.2535, 0.2421, 0.0907], ["Si", 0.0089, 0.4922, 0.0917], ["Si", 0.2545, 0.7435, 0.092], ["Si", 0.5061, 0.9967, 0.0923], ["Si", 0.7546, 0.241, 0.0912], ["Si", 0.5026, 0.4998, 0.0929], ["Si", 0.7533, 0.7423, 0.0941], ["Ge", 0.1209, 0.3551, 0.0404], ["Si", 0.382, 0.1157, 0.0451], ["Ge", 0.1337, 0.8714, 0.0455], ["Si", 0.3855, 0.6232, 0.0452], ["Ge", 0.6189, 0.3654, 0.0464], ["Si", 0.884, 0.1201, 0.0428], ["Ge", 0.6256, 0.8587, 0.0469], ["Si", 0.8851, 0.6244, 0.0495], ["Si", 0.9744, 0.2557, 0.9886], ["Ge", 0.2902, 0.9638, 0.9945], ["Si", 0.9975, 0.7537, 0.0022], ["Ge", 0.2845, 0.467, 0.9997], ["Si", 0.4859, 0.2522, 0.998], ["Ge", 0.7895, 0.9485, 0.0028], ["Si", 0.4927, 0.7556, 0.9952], ["Ge", 0.789, 0.4612, 0.009], ["N", 0.3993, 0.8526, 0.9672], ["O", 0.3017, 0.5589, 0.5768], ["O", 0.7989, 0.0331, 0.8746], ["N", 0.4604, 0.3096, 0.8377], ["O", 0.8343, 0.3799, 0.6215], ["Hf", 0.1206, 0.6009, 0.7448], ["Hf", 0.6494, 0.1039, 0.9091], ["O", 0.547, 0.1799, 0.6802], ["N", 0.3273, 0.5995, 0.7543], ["Hf", 0.7572, 0.748, 0.5748], ["N", 0.219, 0.2538, 0.5205], ["N", 0.9009, 0.8457, 0.9728], ["O", 0.8898, 0.5103, 0.4937], ["Hf", 0.9818, 0.799, 0.6486], ["O", 0.6591, 0.4069, 0.5556], ["O", 0.8486, 0.1726, 0.7708], ["Hf", 0.8808, 0.5356, 0.6555], ["N", 0.2729, 0.0144, 0.8448], ["N", 0.0454, 0.7469, 0.7104], ["O", 0.1777, 0.1461, 0.6941], ["O", 0.682, 0.976, 0.7936], ["N", 0.9979, 0.4842, 0.7081], ["O", 0.4744, 0.7688, 0.8707], ["Hf", 0.1419, 0.6182, 0.9124], ["O", 0.9459, 0.4218, 0.8073], ["Hf", 0.9182, 0.5719, 0.8488], ["O", 0.0262, 0.9634, 0.8784], ["Hf", 0.361, 0.9128, 0.8972], ["O", 0.7046, 0.2471, 0.8754], ["O", 0.2065, 0.3144, 0.6221], ["O", 0.4647, 0.0985, 0.565], ["O", 0.7506, 0.5349, 0.875], ["N", 0.2428, 0.8112, 0.7862], ["Hf", 0.1386, 0.1088, 0.8982], ["O", 0.3579, 0.0903, 0.6406], ["O", 0.887, 0.8641, 0.8225], ["O", 0.7554, 0.4305, 0.7013], ["O", 0.7184, 0.7788, 0.8787], ["O", 0.9851, 0.7246, 0.8867], ["Hf", 0.3702, 0.7912, 0.7316], ["O", 0.4912, 0.802, 0.7803], ["O", 0.5753, 0.6778, 0.9598], ["N", 0.2526, 0.0194, 0.9386], ["O", 0.8217, 0.9346, 0.7252], ["O", 0.8897, 0.8689, 0.5892], ["Hf", 0.3504, 0.3939, 0.7835], ["N", 0.6267, 0.1421, 0.4824], ["Hf", 0.8636, 0.877, 0.9039], ["Hf", 0.0892, 0.8207, 0.834], ["Hf", 0.1781, 0.0117, 0.6442], ["O", 0.1645, 0.0863, 0.5839], ["O", 0.3054, 0.9659, 0.7175], ["Hf", 0.5169, 0.5086, 0.577], ["N", 0.6752, 0.1631, 0.6016], ["N", 0.0328, 0.9805, 0.7735], ["Hf", 0.8807, 0.3635, 0.7478], ["N", 0.8379, 0.2576, 0.5126], ["Hf", 0.9514, 0.0797, 0.716], ["O", 0.989, 0.2575, 0.7084], ["Hf", 0.363, 0.6704, 0.822], ["Hf", 0.9117, 0.7984, 0.7564], ["Hf", 0.2105, 0.4561, 0.53], ["Hf", 0.3753, 0.1537, 0.7125], ["Hf", 0.9055, 0.0637, 0.8212], ["O", 0.2267, 0.2719, 0.8836], ["N", 0.0186, 0.6686, 0.7983], ["Hf", 0.4139, 0.5139, 0.6925], ["N", 0.291, 0.5, 0.8446], ["Hf", 0.6605, 0.0377, 0.728], ["O", 0.1711, 0.8313, 0.6264], ["Hf", 0.5983, 0.639, 0.8955], ["Hf", 0.1063, 0.3616, 0.8373], ["Hf", 0.6482, 0.8155, 0.8153], ["Hf", 0.6356, 0.3924, 0.8504], ["Hf", 0.5418, 0.0436, 0.6274], ["O", 0.0416, 0.3909, 0.5489], ["N", 0.0454, 0.4846, 0.8833], ["O", 0.2251, 0.521, 0.6754], ["O", 0.0386, 0.6254, 0.6258], ["Hf", 0.696, 0.2861, 0.6564], ["O", 0.5914, 0.6732, 0.6009], ["O", 0.726, 0.7434, 0.5096], ["O", 0.5591, 0.6397, 0.7076], ["N", 0.1343, 0.5949, 0.4846], ["O", 0.3687, 0.7032, 0.6663], ["O", 0.5602, 0.1882, 0.9579], ["Hf", 0.2144, 0.0074, 0.7775], ["N", 0.804, 0.7149, 0.6603], ["O", 0.9325, 0.1552, 0.5898], ["O", 0.0825, 0.6651, 0.9715], ["N", 0.7842, 0.1346, 0.6811], ["O", 0.5207, 0.4452, 0.6423], ["O", 0.5036, 0.4265, 0.7443], ["O", 0.0305, 0.1901, 0.8417], ["O", 0.7477, 0.7058, 0.7729], ["O", 0.3864, 0.3456, 0.9737], ["O", 0.3284, 0.3372, 0.7069], ["O", 0.8785, 0.8879, 0.472], ["Hf", 0.3095, 0.2066, 0.5822], ["O", 0.5039, 0.5621, 0.5115], ["Hf", 0.6232, 0.7603, 0.6625], ["O", 0.0342, 0.1824, 0.947], ["Hf", 0.8511, 0.4206, 0.5505], ["N", 0.994, 0.9899, 0.6574], ["O", 0.5074, 0.0278, 0.8771], ["O", 0.8354, 0.5887, 0.5816], ["O", 0.5339, 0.465, 0.9042], ["N", 0.5497, 0.5885, 0.8223], ["Hf", 0.5953, 0.2285, 0.5462], ["Hf", 0.1473, 0.3414, 0.6855], ["Hf", 0.364, 0.3946, 0.8942], ["O", 0.0389, 0.0617, 0.495], ["O", 0.2321, 0.7546, 0.8761], ["O", 0.2756, 0.5172, 0.9408], ["N", 0.8744, 0.3642, 0.9757], ["O", 0.7258, 0.975, 0.9479], ["N", 0.296, 0.1889, 0.7773], ["N", 0.3392, 0.4127, 0.4767], ["Hf", 0.2206, 0.6521, 0.6282], ["O", 0.7216, 0.4105, 0.7892], ["N", 0.56, 0.9233, 0.6881], ["Hf", 0.6303, 0.5521, 0.7637], ["O", 0.5087, 0.1062, 0.7616], ["Hf", 0.8326, 0.0387, 0.6185], ["Hf", 0.4271, 0.1324, 0.8221], ["Hf", 0.0336, 0.1947, 0.5392], ["O", 0.6631, 0.9066, 0.6074], ["O", 0.165, 0.4076, 0.7725], ["O", 0.4407, 0.3341, 0.5633]]}, "structure_after_r2scan": {"lattice_angstrom": [[10.99, 0.0, 0.0], [0.0, 10.99, 0.0], [0.0, 0.0, 29.808]], "sites_fractional": [["Si", 0.9775, 0.9848, 0.4555], ["Si", 0.2657, 0.2785, 0.4673], ["Si", 0.9973, 0.5326, 0.4607], ["Si", 0.2108, 0.6922, 0.4517], ["Si", 0.5387, 0.0516, 0.4522], ["Si", 0.7581, 0.2252, 0.4665], ["Si", 0.4671, 0.4924, 0.4664], ["Si", 0.777, 0.7819, 0.4624], ["Ge", 0.1066, 0.3669, 0.4205], ["Si", 0.3707, 0.1384, 0.4185], ["Ge", 0.1226, 0.8662, 0.4165], ["Si", 0.3824, 0.6236, 0.4142], ["Ge", 0.63, 0.3766, 0.4257], ["Si", 0.8725, 0.1229, 0.4113], ["Ge", 0.6217, 0.875, 0.4182], ["Si", 0.8761, 0.6428, 0.4125], ["Si", 0.9965, 0.2481, 0.3677], ["Ge", 0.2534, 0.0009, 0.3711], ["Si", 0.0003, 0.7527, 0.3654], ["Ge", 0.2409, 0.4955, 0.371], ["Si", 0.5068, 0.2565, 0.3717], ["Ge", 0.747, 0.9988, 0.3668], ["Si", 0.4984, 0.7529, 0.3687], ["Ge", 0.7484, 0.5018, 0.3715], ["Si", 0.1236, 0.1264, 0.3226], ["Si", 0.3764, 0.3736, 0.3226], ["Si", 0.1236, 0.6264, 0.3226], ["Si", 0.3764, 0.8736, 0.3226], ["Si", 0.6236, 0.1264, 0.3226], ["Si", 0.8764, 0.3736, 0.3226], ["Si", 0.6236, 0.6264, 0.3226], ["Si", 0.8764, 0.8736, 0.3226], ["Si", 0.9986, 0.0014, 0.2775], ["Si", 0.2514, 0.2486, 0.2775], ["Si", 0.9986, 0.5014, 0.2775], ["Si", 0.2514, 0.7486, 0.2775], ["Si", 0.4986, 0.0014, 0.2775], ["Si", 0.7514, 0.2486, 0.2775], ["Si", 0.4986, 0.5014, 0.2775], ["Si", 0.7514, 0.7486, 0.2775], ["Ge", 0.1236, 0.3736, 0.2315], ["Si", 0.3764, 0.1264, 0.2315], ["Ge", 0.1236, 0.8736, 0.2315], ["Si", 0.3764, 0.6264, 0.2315], ["Ge", 0.6236, 0.3736, 0.2315], ["Si", 0.8764, 0.1264, 0.2315], ["Ge", 0.6236, 0.8736, 0.2315], ["Si", 0.8764, 0.6264, 0.2315], ["Si", 0.9986, 0.2486, 0.1843], ["Ge", 0.2514, 0.0014, 0.1843], ["Si", 0.9986, 0.7486, 0.1843], ["Ge", 0.2514, 0.5014, 0.1843], ["Si", 0.4986, 0.2486, 0.1843], ["Ge", 0.7514, 0.0014, 0.1843], ["Si", 0.4986, 0.7486, 0.1843], ["Ge", 0.7514, 0.5014, 0.1843], ["Si", 0.1236, 0.1264, 0.1383], ["Si", 0.3764, 0.3736, 0.1383], ["Si", 0.1236, 0.6264, 0.1383], ["Si", 0.3764, 0.8736, 0.1383], ["Si", 0.6236, 0.1264, 0.1383], ["Si", 0.8764, 0.3736, 0.1383], ["Si", 0.6236, 0.6264, 0.1383], ["Si", 0.8764, 0.8736, 0.1383], ["Si", 0.0054, 1.0, 0.0925], ["Si", 0.2518, 0.2443, 0.0914], ["Si", 0.0072, 0.4939, 0.0921], ["Si", 0.2526, 0.7455, 0.0925], ["Si", 0.5055, 0.9981, 0.093], ["Si", 0.7532, 0.2427, 0.0918], ["Si", 0.5013, 0.5009, 0.0937], ["Si", 0.7515, 0.7442, 0.0943], ["Ge", 0.1207, 0.3595, 0.0411], ["Si", 0.3799, 0.1176, 0.0468], ["Ge", 0.1321, 0.874, 0.0458], ["Si", 0.3847, 0.627, 0.0463], ["Ge", 0.6172, 0.3682, 0.0472], ["Si", 0.8839, 0.1218, 0.0449], ["Ge", 0.6249, 0.8633, 0.047], ["Si", 0.8837, 0.6271, 0.0498], ["Si", 0.9739, 0.257, 0.992], ["Ge", 0.289, 0.9687, 0.9962], ["Si", 0.9958, 0.7559, 0.0031], ["Ge", 0.2828, 0.4724, 0.0021], ["Si", 0.483, 0.2552, 0.0006], ["Ge", 0.7912, 0.9538, 0.0047], ["Si", 0.4902, 0.7596, 0.997], ["Ge", 0.7872, 0.4633, 0.0109], ["N", 0.3967, 0.857, 0.9695], ["O", 0.2947, 0.5613, 0.5774], ["O", 0.7875, 0.0357, 0.8742], ["N", 0.4558, 0.3164, 0.8399], ["O", 0.8329, 0.3815, 0.6233], ["Hf", 0.1127, 0.6083, 0.7468], ["Hf", 0.6465, 0.1106, 0.9107], ["O", 0.5435, 0.1828, 0.6812], ["N", 0.319, 0.6049, 0.7563], ["Hf", 0.7508, 0.7485, 0.5762], ["N", 0.2146, 0.2539, 0.5217], ["N", 0.8986, 0.8489, 0.9746], ["O", 0.8884, 0.5149, 0.496], ["Hf", 0.9744, 0.802, 0.6513], ["O", 0.6546, 0.4061, 0.5581], ["O", 0.8441, 0.18, 0.7734], ["Hf", 0.8742, 0.5382, 0.6573], ["N", 0.2661, 0.0202, 0.8473], ["N", 0.03, 0.7522, 0.714], ["O", 0.1701, 0.1474, 0.6976], ["O", 0.6713, 0.9734, 0.7939], ["N", 0.9919, 0.4889, 0.7104], ["O", 0.4747, 0.7772, 0.8726], ["Hf", 0.1403, 0.6242, 0.913], ["O", 0.9405, 0.4333, 0.8095], ["Hf", 0.9116, 0.5815, 0.8515], ["O", 0.0206, 0.9736, 0.8814], ["Hf", 0.3582, 0.9198, 0.8988], ["O", 0.7023, 0.2556, 0.8789], ["O", 0.2015, 0.3143, 0.6252], ["O", 0.4586, 0.1011, 0.5665], ["O", 0.7458, 0.5384, 0.8788], ["N", 0.2393, 0.8199, 0.7874], ["Hf", 0.1363, 0.1163, 0.9003], ["O", 0.3516, 0.0942, 0.6427], ["O", 0.8843, 0.8709, 0.8267], ["O", 0.7502, 0.4323, 0.703], ["O", 0.7174, 0.7804, 0.8817], ["O", 0.9843, 0.732, 0.8893], ["Hf", 0.3689, 0.7975, 0.7322], ["O", 0.4839, 0.803, 0.7826], ["O", 0.5735, 0.6809, 0.9625], ["N", 0.2504, 0.0259, 0.9408], ["O", 0.8185, 0.9401, 0.7273], ["O", 0.8816, 0.8706, 0.5916], ["Hf", 0.345, 0.3995, 0.7851], ["N", 0.6251, 0.1425, 0.4842], ["Hf", 0.8602, 0.8837, 0.9051], ["Hf", 0.0865, 0.8309, 0.8362], ["Hf", 0.1714, 0.0157, 0.6461], ["O", 0.1586, 0.0883, 0.5857], ["O", 0.305, 0.9725, 0.72], ["Hf", 0.5105, 0.5101, 0.5775], ["N", 0.6699, 0.1645, 0.6026], ["N", 0.0273, 0.987, 0.7771], ["Hf", 0.875, 0.3695, 0.7504], ["N", 0.8401, 0.26, 0.5126], ["Hf", 0.9474, 0.0853, 0.7173], ["O", 0.9823, 0.2631, 0.7106], ["Hf", 0.3565, 0.6792, 0.8235], ["Hf", 0.9028, 0.8062, 0.7609], ["Hf", 0.2063, 0.4576, 0.5307], ["Hf", 0.3715, 0.1593, 0.7139], ["Hf", 0.9031, 0.0741, 0.824], ["O", 0.2216, 0.2799, 0.8861], ["N", 0.0175, 0.6778, 0.8017], ["Hf", 0.4071, 0.5188, 0.6942], ["N", 0.2847, 0.5077, 0.8477], ["Hf", 0.6544, 0.0399, 0.7292], ["O", 0.1665, 0.8343, 0.6313], ["Hf", 0.5946, 0.6434, 0.8981], ["Hf", 0.1005, 0.3717, 0.84], ["Hf", 0.6382, 0.8171, 0.8188], ["Hf", 0.6318, 0.3981, 0.8529], ["Hf", 0.535, 0.0456, 0.6283], ["O", 0.0386, 0.3922, 0.5506], ["N", 0.0373, 0.4925, 0.8861], ["O", 0.218, 0.5259, 0.6768], ["O", 0.0329, 0.6301, 0.6288], ["Hf", 0.6939, 0.2871, 0.6575], ["O", 0.5839, 0.675, 0.6004], ["O", 0.7245, 0.743, 0.5107], ["O", 0.5504, 0.6471, 0.7103], ["N", 0.1324, 0.5938, 0.4851], ["O", 0.3629, 0.7062, 0.6675], ["O", 0.5548, 0.1914, 0.96], ["Hf", 0.2099, 0.0134, 0.7787], ["N", 0.7933, 0.716, 0.6605], ["O", 0.927, 0.1557, 0.5898], ["O", 0.0829, 0.6697, 0.9726], ["N", 0.78, 0.1366, 0.6822], ["O", 0.5123, 0.454, 0.6438], ["O", 0.4971, 0.4329, 0.7466], ["O", 0.0234, 0.201, 0.8453], ["O", 0.7436, 0.7091, 0.7767], ["O", 0.3832, 0.3501, 0.9775], ["O", 0.3219, 0.3421, 0.7093], ["O", 0.8758, 0.889, 0.4741], ["Hf", 0.3026, 0.2082, 0.584], ["O", 0.5032, 0.5631, 0.5121], ["Hf", 0.6128, 0.7615, 0.6624], ["O", 0.0337, 0.1851, 0.9503], ["Hf", 0.8482, 0.4224, 0.5522], ["N", 0.9883, 0.9941, 0.6592], ["O", 0.5029, 0.0357, 0.8791], ["O", 0.8313, 0.5901, 0.5829], ["O", 0.5285, 0.4706, 0.9066], ["N", 0.5463, 0.5951, 0.8247], ["Hf", 0.5877, 0.2302, 0.5475], ["Hf", 0.1406, 0.3459, 0.6879], ["Hf", 0.3591, 0.4006, 0.8964], ["O", 0.0375, 0.0593, 0.496], ["O", 0.232, 0.7617, 0.8774], ["O", 0.2696, 0.5211, 0.9436], ["N", 0.8685, 0.3601, 0.9794], ["O", 0.7303, 0.9885, 0.9501], ["N", 0.2935, 0.1948, 0.7794], ["N", 0.3394, 0.4114, 0.4792], ["Hf", 0.215, 0.6545, 0.6292], ["O", 0.7157, 0.4171, 0.7917], ["N", 0.5517, 0.9247, 0.6904], ["Hf", 0.6248, 0.5582, 0.7657], ["O", 0.5069, 0.1164, 0.763], ["Hf", 0.8273, 0.0404, 0.6191], ["Hf", 0.4247, 0.1394, 0.8234], ["Hf", 0.0276, 0.1953, 0.5387], ["O", 0.6535, 0.9078, 0.6089], ["O", 0.1588, 0.4131, 0.7748], ["O", 0.434, 0.336, 0.5659]]}, "definitions": "The barrier for holes is the channel's valence edge less the insulator's, and that for electrons is the insulator's conduction edge less the channel's. By our own rule, the glass's valence edge passes over one filled level for every 20 anions, which in oxides usually puts it 0.2 to 0.7 eV under the highest, and with nitrogen can put it further. Its conduction edge passes over up to as many empty levels that are spread over fewer than ten atoms.", "run_times": ["r²SCAN and HSE06 on the channel's crystal in our DFT code (8 atoms): 120 s on 16 vCPUs (Intel Xeon).", "melt, quench and vibrations of the glass with PET-MAD, 6 runs (104 atoms): 945 to 2,884 s each on 4 vCPUs (AMD EPYC, Intel Xeon).", "r²SCAN relaxation of the glass in our DFT code, 6 runs (104 atoms): 218 to 362 s each on 16 vCPUs (AMD EPYC, Intel Xeon).", "levels of the glass in our DFT code, once with HSE06 and twice with dielectric-dependent PBE0, 6 runs (104 atoms): 527 to 971 s each on 16 vCPUs (AMD EPYC, Intel Xeon).", "melt and quench of the insulator on the channel with PET-MAD, 10 runs (217 atoms): 574 to 1,238 s each on 16 vCPUs (AMD EPYC, Intel Xeon).", "r²SCAN relaxation of the stack in our DFT code, 10 runs (217 atoms): 210 to 657 s each on 16 vCPUs (AMD EPYC, Intel Xeon)."]}